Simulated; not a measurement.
{"formula": "C28H26N2O4Ti", "space_group": "C2", "property": "Bader charges", "method": {"name": "r²SCAN+rVV10, with Bader's analysis of the density", "program": "our DFT code", "known_error": "In our tests on over 100 crystals, our DFT code's and VASP's mean charges of an element differed by 0.01 e in the median, and by about 0.3 e at most, in perchlorates, where our DFT code's match a calculation with all the electrons."}, "notes": ["Sites are numbered by element in the order of the structure's list, and are given only where an element's atoms differ by 0.05 e or more.", "A Bader charge is not an oxidation state: in a salt it's usually smaller, and in an alloy it also counts how the atoms share the space.", "Our own script averages the atoms' charges, and gives any maximum of the density on a bond between two like atoms of a non-metal or metalloid to those atoms."], "caution": "The crystal's structure or ground state is in some doubt; see the notes after the results.", "values": {"mean_charges_e": {"N": -1.55, "H": 0.07, "Ti": 1.95, "C": 0.15, "O": -1.2}, "charges_of_unlike_sites_e": {"H1": 0.11, "H2": 0.1, "H3": 0.11, "H4": 0.04, "H5": 0.09, "H6": 0.03, "H7": 0.06, "H8": 0.07, "H9": 0.04, "H10": 0.04, "H11": 0.05, "H12": 0.07, "H13": 0.07, "C1": 2.06, "C2": -0.19, "C3": -0.15, "C4": -0.17, "C5": -0.11, "C6": -0.15, "C7": 0.04, "C8": -0.02, "C9": 0.44, "C10": -0.05, "C11": -0.04, "C12": -0.05, "C13": 0.51, "C14": -0.03, "O1": -1.24, "O2": -1.16}, "mean_basin_volumes_Å3": {"N": 17.9, "H": 6.5, "Ti": 8.3, "C": 10.0, "O": 16.4}}, "structure": {"cell": {"a": 24.981, "b": 7.294, "c": 6.299, "beta": 99.2}, "sites": [["N", "4c", 0.0262, 0.0042, 0.2229], ["H", "4c", 0.015, 0.5011, 0.6941], ["H", "4c", 0.0474, 0.832, 0.5777], ["H", "4c", 0.0578, 0.4499, 0.1121], ["H", "4c", 0.0929, 0.132, 0.8184], ["H", "4c", 0.1137, 0.7505, 0.2488], ["H", "4c", 0.1256, 0.0856, 0.0828], ["H", "4c", 0.1281, 0.5139, 0.5815], ["H", "4c", 0.1462, 0.1607, 0.5428], ["H", "4c", 0.1755, 0.6946, 0.5604], ["H", "4c", 0.1974, 0.4897, 0.7011], ["H", "4c", 0.211, 0.8593, 0.1102], ["H", "4c", 0.2014, 0.3343, 0.0214], ["H", "4c", 0.2327, 0.1327, 0.4098], ["Ti", "2a", 0, 0.8146, 0], ["C", "4c", 0.0407, 0.1373, 0.3251], ["C", "4c", 0.04, 0.597, 0.7963], ["C", "4c", 0.0579, 0.7698, 0.7345], ["C", "4c", 0.0627, 0.5691, 0.0157], ["C", "4c", 0.0901, 0.8521, 0.9142], ["C", "4c", 0.0929, 0.7261, 0.0874], ["C", "4c", 0.1185, 0.0327, 0.9179], ["C", "4c", 0.172, 0.0133, 0.8359], ["C", "4c", 0.1698, 0.5459, 0.5646], ["C", "4c", 0.1792, 0.0869, 0.6389], ["C", "4c", 0.2155, 0.9202, 0.9567], ["C", "4c", 0.2285, 0.0725, 0.5631], ["C", "4c", 0.2282, 0.483, 0.3121], ["C", "4c", 0.2352, 0.4055, 0.1153], ["O", "4c", 0.0555, 0.2704, 0.4279], ["O", "4c", 0.1783, 0.4628, 0.3681]], "relaxed_in": "r²SCAN+rVV10", "starting_structure": "a measured one from the Crystallography Open Database"}, "ground_state": {"method": "r²SCAN+rVV10", "program": "our DFT code", "energy_above_hull_meV_per_atom": 226, "magnetic_order": "none"}, "notes_on_the_results": {"notes": ["The remaining notes are on the crystal's structure and ground state.", "In our tests on crystals of molecules, so narrow a gap in r²SCAN+rVV10 was typically 25 to 40% narrower than HSE06's."]}, "run_times": {"this_property": ["Our DFT code, r²SCAN+rVV10 single point with Bader charges (61 atoms, 75 k-points): 43 s on 16 vCPUs (AMD EPYC)."]}}